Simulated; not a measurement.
{"formula": "Tl2TeS3", "space_group": "Pnma", "property": "relaxed structure and formation energy", "method": {"name": "r²SCAN+rVV10", "program": "our DFT code"}, "notes": ["The values with spin–orbit coupling rest on a further run, with no atom moved. All the others leave it out. In our tests on six compounds, our DFT code and VASP differed by 0.01 eV per atom on average in the coupling's effect on the formation energy.", "The hull is built from a list of measured and predicted phases of these elements, in the same method. Most of those were relaxed by a learned potential and then loosely by DFT, which in a few left the potential's cell as it was.", "Without spin–orbit coupling, which lowers free atoms of Tl, Pb, Bi and Po, the cohesive energy is too high.", "A label such as S1 counts that element's sites, in the structure's order.", "The formation energy is relative to hcp Tl, trigonal Te and orthorhombic S₈.", "The gap in r²SCAN+rVV10 is typically 20 to 30% too narrow, by our tests.", "With spin–orbit coupling a gap in r²SCAN+rVV10 is usually too narrow, so it needn't be nearer the real one than the gap without."], "structure": {"cell": {"a": 8.087, "b": 13.494, "c": 5.981}, "sites": [["Tl", "8d", 0.1771, 0.079, 0.1879], ["Te", "4c", 0.3886, 0.25, 0.7433], ["S", "4c", 0.4241, 0.25, 0.3477], ["S", "8d", 0.0566, 0.1096, 0.6684]], "relaxed_in": "r²SCAN+rVV10", "before_relaxation": {"source": "a calculated one from the Materials Project", "space_group": "Pnma", "cell": {"a": 8.819, "b": 13.394, "c": 6.239}, "sites": [["Tl", "8d", 0.1574, 0.0792, 0.2357], ["Te", "4c", 0.4265, 0.25, 0.7146], ["S", "4c", 0.4211, 0.25, 0.328], ["S", "8d", 0.0872, 0.1088, 0.7181]]}}, "values": {"formation_energy_eV_per_atom": -0.284, "energy_above_hull_meV_per_atom": 0, "cohesive_energy_eV_per_atom": 3.02, "band_gap_eV": 1.36, "gap_is_direct": false, "least_direct_gap_eV": 1.59, "density_g_per_cm3": 6.44, "volume_Å3_per_atom": 27.19, "magnetic_order": "none", "formation_energy_with_spin_orbit_eV_per_atom": -0.229, "band_gap_with_spin_orbit_eV": 1.26, "least_direct_gap_with_spin_orbit_eV": 1.39, "dimensions_of_bonding": 3, "is_polar": false, "nearest_neighbours_Å": {"Te–S": 2.38, "Tl–S": 3.06}, "neighbours": {"Tl": "6 S at 3.06 to 3.34 Å [1 more S at 3.76 Å]", "Te": "3 S (1 at 2.38 and 2 at 2.39 Å) [TeS₃ trigonal pyramid]", "S1": "1 Te at 2.38 Å and 4 Tl (2 at 3.09 and 2 at 3.20 Å)", "S2": "1 Te at 2.39 Å and 4 Tl (1 at 3.06, 2 at 3.28 and 1 at 3.34 Å)"}, "shortest_distances_of_other_pairs_Å": {"Tl–Tl": 3.86}, "lowest_mixture_of_other_formulas": [{"formula": "Tl4TeS4", "space_group": "C2", "share_of_atoms": 0.75, "formation_energy_eV_per_atom": -0.332, "structure_is_by_analogy": true}, {"formula": "S", "share_of_atoms": 0.167}, {"formula": "Te", "share_of_atoms": 0.083}], "energy_above_that_mixture_meV_per_atom": -34}, "measured": ["Measured at an unlisted temperature: a = 8.155 Å, b = 13.526 Å and c = 5.965 Å (Rieger and Mudring, Chemistry of Materials, 2006; COD 4001280). The relaxed volume is 0.8% smaller. In the measured cell, the relaxed fractional coordinates put every atom within 0.03 Å of its measured place.", "Measured: smallest direct gap 1.61 eV (UV/Vis/NIR absorption).", "Measured: volume 27.41 Å³/atom (293 K, diffraction)."], "notes_on_the_results": {"notes": ["DFT reaches this structure both by itself and after a learned potential has taken the relaxation's first steps. No distortion of lower symmetry was looked for, except any that an order of spins or orbitals brings, so the crystal may be unstable against one.", "Through its 6 S, Tl shares edges with 7 Tl and 1 Te, and corners with 4 Tl (Tl–S–Tl 141 to 159°) and 4 Te. Through its 3 S, Te shares edges with 2 Tl, and corners with 8 Tl.", "Another structure of this formula, one built by analogy with a form of Tl₂SnS₃, in space group P-1, lies 7 meV per atom above the crystal.", "No moments survive from a start with parallel spins.", "The band gap is indirect, from Γ to a point near k = (0, 0, 0.38). The least direct gap lies at a point near k = (0, 0, 0.19). Here k is in the reciprocal axes of the conventional cell."], "on_the_method": {"known_error": "On compounds with a large volume per atom in our tests, it missed measured formation enthalpies by 0.06 eV per atom and volumes by 1.7% on average. Its competing phases and elements may have used any of our builds. Put on one zero, their energies agreed within 0.13 meV per atom in nine of ten, but about one magnetic run in fifty ended in another state."}}, "run_times": {"relaxation_and_ground_state": ["The learned potential PET-MAD, first guess at the structure, which DFT may not use (24 atoms): 17 s on 4 vCPUs (AMD EPYC).", "Our DFT code, r²SCAN+rVV10 single point (24 atoms, 18 k-points, spin-polarised): 13 s on 16 vCPUs (AMD EPYC).", "Our DFT code, r²SCAN+rVV10 single point, 2 runs (24 atoms, 12 k-points): 12 s and 26 s (spin-polarised) on 4 vCPUs (AMD EPYC).", "Our DFT code, r²SCAN+rVV10 relaxation, 4 runs (24 atoms): from 10 s (12 k-points, 5 steps) to 23 s (18 k-points, 8 steps) on 16 vCPUs (AMD EPYC), summing to 60 s.", "Our DFT code, r²SCAN+rVV10 single point with band energies, 2 runs (24 atoms, 18 k-points): 18 s (bands at 43 k-points) and 23 s (bands at 81 k-points) on 16 vCPUs (AMD EPYC).", "Our DFT code, r²SCAN+rVV10+SOC single point with band energies, 2 runs (24 atoms, 12 k-points): 21 s (bands at 14 k-points) and 23 s (with a search for the band edges over many further k-points) on 16 vCPUs (AMD EPYC).", "Together these used 46 vCPU-minutes."]}}